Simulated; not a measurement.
{"formula": "V4Cr2C3As3", "space_group": "C2/c", "property": "relaxed structure and formation energy", "method": {"name": "r²SCAN", "program": "dft", "known_error": "On magnetic metals in our tests, it missed measured formation enthalpies by 0.08 eV per atom and volumes by 2% on average. Its competing phases and elements may have used any of our builds. Put on one zero, their energies agreed within 0.13 meV per atom in nine of ten, but about one magnetic run in fifty ended in another state."}, "notes": ["A learned potential took the relaxation's first steps, and DFT finished it. No distortion of lower symmetry was looked for, except any that an order of spins or orbitals brings, so the crystal may be unstable against one.", "The hull is built from a list of measured and predicted phases of these elements, in the same method. Most of those were relaxed by a learned potential and then loosely by DFT, which in a few left the potential's cell as it was.", "In our tests the cohesive energies of 22 transition metals missed by 0.4 eV per atom on average, and a compound carries its elements' errors in proportion.", "The states at the Fermi level are averaged over about 0.1 eV.", "A label such as V1 counts that element's sites, in the structure's order.", "Our list of phases has no other structure of this formula, so none was compared.", "r²SCAN puts the magnetic metals Cr, Fe and Co too low in energy beside many of their compounds, so one that has been made can seem unstable, most of all where that element is among its competing phases. In our tests, the formation energies of CoSb, Co₂P, Zr₂Co, HfCo₂, FeGe, FeSi and Cr₃Si lay about 0.1 to 0.2 eV per atom above measured ones, but those of Pt's alloys with Cr or Fe (CrPt₃, FePt, FePt₃ and Fe₃Pt) lay about as far below.", "r²SCAN can give a metal moments that are too large, or that the real one lacks, and can choose the wrong order."], "values": {"formation_energy_eV_per_atom": -0.431, "energy_above_hull_meV_per_atom": 117, "cohesive_energy_eV_per_atom": 5.19, "band_gap_eV": 0.0, "states_at_fermi_level_per_eV_per_atom": 0.52, "unenhanced_sommerfeld_coefficient_mJ_per_K2_per_mol_of_atoms": 1.22, "density_g_per_cm3": 6.7, "volume_Å3_per_atom": 11.75, "magnetic_order": "antiferromagnetic", "kind_of_order_is_decided_in_this_method": true, "net_moment_μB_per_formula_unit": 0.0, "dimensions_of_bonding": 3, "is_polar": false, "nearest_neighbours_Å": {"V–C": 2.05, "Cr–C": 2.07, "Cr–As": 2.49}, "neighbours": {"V1": "3 C (2 at 2.06 and 1 at 2.07 Å), 3 As (1 at 2.53 and 2 at 2.55 Å), 4 Cr (1 at 2.73 and 3 at 3.07 to 3.12 Å) and 5 V at 2.75 to 3.12 Å [VC₃As₃ octahedron, angles 76 to 98°]", "V2": "3 C (1 at 2.05, 1 at 2.06 and 1 at 2.07 Å), 3 As (1 at 2.53 and 2 at 2.55 Å), 4 Cr at 2.73 to 3.12 Å and 5 V at 2.75 to 3.12 Å [VC₃As₃ octahedron, angles 76 to 98°]", "Cr": "3 C (2 at 2.07 and 1 at 2.09 Å), 3 As (1 at 2.49, 1 at 2.51 and 1 at 2.52 Å), 1 Cr at 2.71 Å and 8 V at 2.73 to 3.12 Å [CrC₃As₃ octahedron, angles 74 to 98°]", "C1 and C2": "4 V at 2.05 to 2.07 Å and 2 Cr at 2.07 to 2.09 Å", "As1 and As2": "2 Cr at 2.49 to 2.52 Å and 4 V at 2.53 to 2.55 Å"}, "lowest_mixture_of_other_formulas": [{"formula": "V6C5", "space_group": "P3_112", "share_of_atoms": 0.458, "formation_energy_eV_per_atom": -0.662, "structure_is_from": "the Materials Project"}, {"formula": "CrAs", "space_group": "P6_3/mmc", "share_of_atoms": 0.333, "formation_energy_eV_per_atom": -0.404, "structure_is_from": "the Materials Project"}, {"formula": "VAs", "space_group": "Cmcm", "share_of_atoms": 0.167, "formation_energy_eV_per_atom": -0.658, "structure_is_from": "the Materials Project"}, {"formula": "C", "share_of_atoms": 0.042}], "energy_above_that_mixture_meV_per_atom": 117}, "structure": {"cell": {"a": 9.297, "b": 5.363, "c": 11.727, "beta": 105.36}, "sites": [["V", "8f", 0.1143, 0.0867, 0.0914], ["V", "8f", 0.2214, 0.0806, 0.4083], ["Cr", "8f", 0.0504, 0.4178, 0.9086], ["C", "4c", 0.25, 0.25, 0], ["C", "8f", 0.0848, 0.2475, 0.4997], ["As", "4e", 0, 0.9107, 0.25], ["As", "8f", 0.1633, 0.4199, 0.2499]], "relaxed_in": "r²SCAN", "before_relaxation": {"source": "a calculated one from the Open Quantum Materials Database", "space_group": "C2/c", "cell": {"a": 9.213, "b": 5.313, "c": 11.837, "beta": 105}, "sites": [["V", "8f", 0.1143, 0.0834, 0.0928], ["V", "8f", 0.2188, 0.083, 0.4071], ["Cr", "8f", 0.0556, 0.4164, 0.9163], ["C", "4c", 0.25, 0.25, 0], ["C", "8f", 0.0836, 0.2498, 0.5], ["As", "4e", 0, 0.9011, 0.25], ["As", "8f", 0.159, 0.4246, 0.2499]]}}, "notes_on_the_results": {"notes": ["Through its 3 C and 3 As, each V shares a face with 1 V, edges with 5 V and 4 Cr, and corners with 5 V (V–C/As–V 137 to 180°) and 4 Cr. Through its 3 C and 3 As, Cr shares a face with 1 Cr, edges with 8 V and 1 Cr, and corners with 8 V and 1 Cr (Cr–C–Cr 180°).", "The formation energy is relative to bcc V, antiferromagnetic bcc Cr, graphite and black As (not its usual form)."]}, "run_times": {"relaxation_and_ground_state": ["The learned potential PET-OMat, first guess at the structure, which DFT may not use (24 atoms): 8 s on 4 vCPUs (AMD EPYC).", "r²SCAN single point (24 atoms, 36 k-points, spin-polarised): 44 s on 4 vCPUs (Intel Xeon).", "r²SCAN single point, 25 runs: from 15 s (24 atoms, 180 k-points, spin-polarised, light settings) to 7.2 min (48 atoms, 192 k-points, spin-polarised) on 16 vCPUs, summing to 37 min.", "r²SCAN relaxation, 6 runs: from 36 s (24 atoms, 144 k-points, 7 steps) to 2.5 min (48 atoms, 72 k-points, spin-polarised, 5 steps) on 16 vCPUs, summing to 9.5 min.", "r²SCAN single point, 2 runs (24 atoms, spin-polarised, light settings): 83 s (144 k-points) and 1.8 min (192 k-points) on 16 vCPUs (Intel Xeon).", "r²SCAN single point with band energies (48 atoms, 192 k-points, bands at 141 k-points, spin-polarised): 4.3 min on 16 vCPUs (Intel Xeon).", "Together these used 15 vCPU-hours."]}}